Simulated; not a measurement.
{"formula": "Ba2Ca2P2O", "space_group": "I4/mmm", "property": "orbital make-up of the electronic states", "method": {"name": "r²SCAN+rVV10, with Löwdin's projections of the states", "program": "our DFT code", "known_error": "In our tests on 61 crystals, our DFT code and VASP agreed within 0.05 eV on a centre and 1 point on a share nine times in ten, but another choice of orbitals often changes a share by 10 to 60% of itself, and typically moves a centre by 0.1 eV, or by 0.3 for an early metal's d and 0.7 for a metal's p."}, "notes": ["Our DFT code projects the states on free atoms' orbitals, made orthogonal by Löwdin's method, and our own script averages over energy, so counts and shares are approximate.", "A shell's centre is the mean energy of the middle 80% of its filled states, over all its element's atoms, and its marks are the means around their 10% and 90% points. Its count includes its share of the bonds, so a formally empty shell has one too.", "What a shell has below the lowest energy that is counted, as in the 2s bands of N, O and F, is left out, so its count can be short.", "Energies are from the valence-band top, and states are counted down to −12 eV, or −17 for Ba 5p. A shell may have gaps between its marks, so its centre is a mean and needn't be a level. Weight in a distant band can pull a mark far out, and the centre too.", "The shares of the highest filled and the lowest empty state are means over any states that are degenerate with them. Those within 0.3 eV can differ, since a flatter band nearby can outweigh that state.", "The rest of the states lies in shells that aren't named, such as most elements' outer s, or in no orbital, as between the atoms. Most metals' empty p shells aren't projected on, so their neighbours' counts and shares take in part of that weight.", "The empty d shells of Ba and Ca are projected on for the shares, and not for the counts.", "The d shells of Ba and Ca are wide enough to take in part of the neighbours' states, so their weight in the filled states can be too high.", "These states are calculated without spin–orbit coupling, which would split Ba 5p."], "caution": "The crystal's structure or ground state is in some doubt; see the notes after the results.", "structure": {"cell": {"a": 4.629, "c": 16.609}, "sites": [["Ba", "4e", 0, 0, 0.1706], ["Ca", "4c", 0, 0.5, 0], ["P", "4e", 0, 0, 0.3759], ["O", "2a", 0, 0, 0]], "relaxed_in": "r²SCAN+rVV10", "starting_structure": "a calculated one, made by putting other elements into a structure from the Materials Project or the Crystallography Open Database and relaxing it with the learned potential PET-OMat"}, "values": {"filled_shells": {"Ba 5p": {"electrons_per_atom": 6.0, "centre_eV": -13.05, "lower_mark_eV": -13.3, "upper_mark_eV": -12.7}, "P 3p": {"electrons_per_atom": 4.9, "centre_eV": -1.09, "lower_mark_eV": -1.8, "upper_mark_eV": -0.5}, "O 2p": {"electrons_per_atom": 5.4, "centre_eV": -3.29, "lower_mark_eV": -3.9, "upper_mark_eV": -2.6}}, "shares_within_0.3_eV_of_the_valence_band_top_percent": {"P 3p": 82, "Ba 5d": 8, "O 2p": 3, "Ca 3d": 2, "the rest": 5}, "shares_within_0.3_eV_of_the_conduction_band_bottom_percent": {"Ba 5d": 83, "Ca 3d": 8, "P 3p": 6, "the rest": 4}, "shares_of_the_highest_filled_state_percent": {"P 3p": 92, "O 2p": 3, "Ba 5d": 1, "the rest": 4}, "shares_of_the_lowest_empty_state_percent": {"Ba 5d": 86, "Ca 3d": 10, "the rest": 4}}, "ground_state": {"method": "r²SCAN+rVV10", "program": "our DFT code", "energy_above_hull_meV_per_atom": 0, "magnetic_order": "none"}, "notes_on_the_results": {"notes": ["The highest energy at which Ba 5p holds most of the states is −12.74 eV, and the next band begins 3.75 eV above that.", "The remaining notes are on the crystal's structure and ground state.", "At its size, the gap in r²SCAN+rVV10 is typically 20 to 40% too narrow, by our tests, and can be under half the real one."]}, "run_times": {"this_property": ["Our DFT code, r²SCAN+rVV10 single point with density of states, 2 runs (7 atoms, 7×7×7 k-mesh, 13×13×13 k-mesh for the density of states): 12 to 16 s each on 16 vCPUs (AMD EPYC).", "Of these, the runs added for the analysis of the shells (methods run: r²SCAN+rVV10) used 3.2 vCPU-minutes.", "Of these, the runs added for the analysis of the band edges (methods run: r²SCAN+rVV10) used 4.3 vCPU-minutes.", "A calculation may also rest on runs that weren't added for it."]}}